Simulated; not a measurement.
{"formula": "Am2AlH7", "space_group": "C2/c", "property": "orbital make-up of the electronic states", "method": {"name": "r²SCAN, with Löwdin's projections of the states", "program": "our DFT code", "known_error": "In our tests on 61 crystals, our DFT code and VASP agreed within 0.05 eV on a centre and 1 point on a share nine times in ten, but another choice of orbitals often changes a share by 10 to 60% of itself, and typically moves a centre by 0.1 eV, or by 0.3 for an early metal's d and 0.7 for a metal's p."}, "notes": ["Our DFT code projects the states on free atoms' orbitals, made orthogonal by Löwdin's method, and our own script averages over energy, so counts and shares are approximate.", "A shell's centre is the mean energy of the middle 80% of its filled states, over all its element's atoms, and its marks are the means around their 10% and 90% points. Its count includes its share of the bonds, so a formally empty shell has one too.", "Energies are from the valence-band top, and states are counted down to −12 eV, or −17 for Am 6d and Al 3p. A shell may have gaps between its marks, so its centre is a mean and needn't be a level. Weight in a distant band can pull a mark far out, and the centre too.", "In reality the 5f states of Am are much changed by spin–orbit coupling and by correlation, which are left out, so their figures are only a rough guide.", "The shares of the highest filled and the lowest empty state are means over any states that are degenerate with them. Those within 0.3 eV can differ, since a flatter band nearby can outweigh that state.", "The rest of the states lies in shells that aren't named, such as most elements' outer s, or in no orbital, as between the atoms. Most metals' empty p shells aren't projected on, so their neighbours' counts and shares take in part of that weight.", "The d shell of Am is wide enough to take in part of the neighbours' states, so its weight in the filled states can be too high.", "The remaining notes are on the crystal's structure and ground state.", "Nearly all the compounds of Am from which the hull is built are copies of like elements' compounds, so a missing competing phase is likelier than usual.", "A partly filled 5f shell has several states in r²SCAN, and a calculation can end in one that is up to 0.1 eV per atom above the lowest, with another gap and another ranking of the magnetic orders. In our tests, r²SCAN's volumes for metals with moments on americium ran from 4 to 15% too large. In our tests against measurement, r²SCAN bound trivalent americium too weakly, by about 0.8 eV for each Am atom, and tetravalent by 0.4. So it can make americium divalent where it really isn't.", "The ground state's moments on americium are the spins alone, without the orbital moments that spin–orbit coupling brings. In trivalent americium, the usual kind, the orbital moment cancels the spin, so americium may really have no moment.", "r²SCAN puts the filled 5f levels of americium too high and the empty ones too low, so the real gap may be much wider than r²SCAN's.", "r²SCAN can choose the wrong magnetic order, or give one to a crystal that really has none."], "caution": "The crystal's structure or ground state is in some doubt; see the notes after the results.", "structure": {"cell": {"a": 13.177, "b": 9.418, "c": 7.669, "beta": 115.82}, "sites": [["Am", "8f", 0.0933, 0.1751, 0.0174], ["Am", "8f", 0.1339, 0.4316, 0.4772], ["Al", "8f", 0.1724, 0.1478, 0.6864], ["H", "8f", 0.0606, 0.4, 0.1294], ["H", "8f", 0.0708, 0.0384, 0.6994], ["H", "8f", 0.0814, 0.1836, 0.4461], ["H", "8f", 0.0921, 0.2944, 0.7247], ["H", "8f", 0.2323, 0.2348, 0.3354], ["H", "8f", 0.2407, 0.0002, 0.6605], ["H", "8f", 0.2447, 0.3558, 0.0689]], "relaxed_in": "r²SCAN", "starting_structure": "a guess, made by putting other elements into another crystal's structure, with its cell estimated from like compounds, by learned potentials and a fit to DFT's volumes"}, "values": {"filled_shells": {"Am 6d": {"electrons_per_atom": 1.7, "centre_eV": -4.97, "lower_mark_eV": -8.0, "upper_mark_eV": -1.4}, "Am 5f": {"electrons_per_atom": 6.8, "centre_eV": -0.74, "lower_mark_eV": -1.2, "upper_mark_eV": -0.5}, "Al 3p": {"electrons_per_atom": 1.7, "centre_eV": -5.98, "lower_mark_eV": -7.2, "upper_mark_eV": -4.3}, "H 1s": {"electrons_per_atom": 1.1, "centre_eV": -5.26, "lower_mark_eV": -8.3, "upper_mark_eV": -3.6}}, "shares_within_0.3_eV_of_the_valence_band_top_percent": {"Am 5f": 80, "H 1s": 10, "Am 6d": 8, "Al 3p": 1, "the rest": 1}, "shares_within_0.3_eV_of_the_conduction_band_bottom_percent": {"Am 6d": 63, "Am 5f": 25, "H 1s": 4, "Al 3p": 4, "the rest": 4}, "shares_of_the_highest_filled_state_percent": {"Am 5f": 77, "H 1s": 17, "Am 6d": 3, "Al 3p": 1, "the rest": 2}, "shares_of_the_lowest_empty_state_percent": {"Am 6d": 75, "Am 5f": 19, "Al 3p": 3, "H 1s": 1, "the rest": 1}, "other_spins_edge_below_the_valence_band_top_eV": 3.02, "other_spins_edge_above_the_conduction_band_bottom_eV": 0.64, "top_and_bottom_have_opposite_spins": false}, "ground_state": {"method": "r²SCAN", "program": "our DFT code", "energy_above_hull_meV_per_atom": 0, "magnetic_order": "ferromagnetic"}, "notes_on_the_results": {"notes": ["The remaining notes are on the crystal's structure and ground state.", "The gap depends on the magnetic order: on the k-points of the final runs in r²SCAN, an order with opposed spins at +18.6 meV per Am has a gap of about 0.4 eV, where the given order has none."]}, "run_times": {"this_property": ["Our DFT code, r²SCAN single point with density of states (40 atoms, 5×5×5 k-mesh, 8×8×8 k-mesh for the density of states, spin-polarised): 4.7 min on 16 vCPUs (Intel Xeon)."]}}